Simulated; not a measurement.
{"material": "amorphous SrTiO₃", "defect": "Nb in place of Ti", "method": "These results are calculated by density functional theory, in the hybrid HSE06 unless a key names another functional. The film is modelled by 6 periodic cells, with no surface, which were chosen from 8 for a low energy and a wide gap. First the learned potential PET-MAD-S 1.6 quenched them from the melt at about 60 K/ps, with springs to keep hot anions from pairing. r²SCAN then aged each by keeping whichever of over 100 local disturbances lowered it, and r²SCAN+rVV10 relaxed it to zero stress. Plain r²SCAN then relaxed its atoms once more. Each site is a random Ti atom of a cell. The film only relaxes about the defect, and isn't melted or annealed with it, so an impurity that was there during growth may be bonded otherwise. Our plane-wave PAW DFT code relaxed each charge at fixed volume and spin, first in r²SCAN (500 eV) from distorted starts and from the neighbouring charges' structures, and then in HSE06 (450 eV) from the best of those, at Γ. Spin–orbit coupling and zero-point motion are left out. Charged cells have Kumagai and Oba's correction, and vertical levels that of Gake et al., both in our own code, with the film's dielectric constants from perturbation theory in r²SCAN, at Γ in one to three of its cells.", "known_error": "In our tests, mostly on vacancies, H and main-group guests in oxides and nitrides, a site's thermodynamic level in HSE06 moved by 0.05 eV in VASP at the same structures (root mean square), by 0.2 in a cell four times as large, and by 0.2 with 60% more starts, which moved a mean of six sites by 0.1. Most hardly moved, and a few by 1 eV or more. Those starts moved HSE06's vertical levels by 0.4 eV, and formation energies in both HSE06 and r²SCAN by 0.2, apart from two sites in Si₃N₄. Where we compared them, HSE06's gaps of such cells lay from about 1.5 eV under measured ones (SiO₂ and AlN) to about 1 over (Nb₂O₅), so whether a level near an edge is in a real film's gap isn't settled.", "check_against_measurements": "In HSE06, eleven vertical levels in amorphous oxides were 0.9 eV from measured absorption, photoemission and detrapping energies (root mean square), which misses our bar of 0.6, though an absorption also has the attraction that these leave out. The error in a change was 1.2 eV, against 2.1 for predicting none. HSE06's thermodynamic levels in two silicate glasses failed against redox potentials in melts: under 80% of pairs were in order, and changes were worse than predicting none. A melt compensates each charge and these cells don't, and the errors follow the defect's charge, by about 1 eV for each unit.", "definitions": "A level is the Fermi level at which two relaxed charges are equal in energy, whatever barrier lies between them. A vertical level keeps the atoms of its first charge, and has no attraction between electron and hole. Each method's edges are its own highest filled and lowest empty levels of the same cell with nothing added. They can be tail states, and they and the film's own traps can lie on the miscoordinated atoms that a fast quench leaves. U is the level at which a charge gains an electron less that at which it loses one. It is given only at sites where every carrier is on or beside the defect, and the spin on the Nb changes in both steps with no bond between anions made or broken, so its mean needn't be the difference of the mean levels. A carrier counts as spread if under about half of it lies in a sphere of 15 atoms' volume. So small a cell can't hold a shallow, hydrogen-like state. A state with no unpaired electron is spin-restricted. Each method has its own state of each charge, which is the lowest that it found, except that one with a spread carrier has to be 0.7 eV lower to count, and one with a carrier trapped elsewhere 0.5 eV. Charges that weren't tried can be lower, as the film itself can trap further carriers. A bond is any contact within 0.45 Å of the covalent radii's sum that no third atom bridges at over 80°. Formation energies have the Fermi level at the method's own valence edge, and exchange atoms with bcc Nb and ω-Ti. They leave out what the glass itself gained, where undoing the defect shows a gain. If the Nb held all the change, its formal valence would be the charge plus 4. An atom's spin or share is that in its Voronoi cell.", "charges_tried": ["+1", "0", "−1"], "site": "2 of 6", "place_angstrom": [4.27, 9.33, 6.96], "bonds_of_the_Ti_that_was_there_in_r2scan": "O at 1.79, O at 1.83, O at 1.88, O at 1.91, O at 2.06 Å", "the_host_cells_atoms_by_number_of_bonds_in_r2scan": {"O": {"3": 7, "4": 38, "5": 17, "6": 1}, "Sr": {"6": 3, "7": 11, "8": 7}, "Ti": {"5": 13, "6": 8}}, "structure_before_relaxing_made_from_the_r2scan_host": {"lattice_angstrom": [[11.534, 0.091, -0.098], [0.096, 11.229, 0.126], [-0.103, 0.135, 11.488]], "positions_angstrom": {"O1": [8.38, 7.95, 10.13], "O2": [4.61, 2.37, 6.83], "O3": [7.2, 2.28, 3.67], "O4": [6.76, 10.89, 2.74], "O5": [7.69, 5.24, 9.97], "O6": [11.36, -0.36, 6.58], "O7": [10.7, 9.31, 10.95], "O8": [5.67, 4.85, 3.62], "O9": [4.94, 5.02, 6.46], "O10": [11.54, 4.86, 2.62], "O11": [4.14, 9.87, 1.78], "O12": [8.51, 5.2, 7.33], "O13": [3.15, 4.48, 2.19], "O14": [4.56, 5.57, 9.33], "O15": [10.23, 6.51, 8.68], "O16": [1.41, 1.75, 7.36], "O17": [5.02, 7.64, 6.05], "O18": [3.76, 7.0, 0.78], "O19": [5.46, 4.65, 0.82], "O20": [0.33, 8.1, 3.6], "O21": [6.53, 7.17, 8.21], "O22": [9.81, 6.85, 0.97], "O23": [11.4, 7.83, 6.53], "O24": [1.62, 9.09, 1.48], "O25": [8.96, 10.91, 8.82], "O26": [3.19, 9.41, 5.49], "O27": [11.47, 4.99, 6.57], "O28": [7.62, 8.98, 4.73], "O29": [4.01, 6.8, 3.72], "O30": [1.6, 4.91, 4.54], "O31": [1.08, 2.58, 1.64], "O32": [8.16, 2.4, 9.45], "O33": [10.43, 3.26, 4.6], "O34": [7.47, 1.26, 6.22], "O35": [4.3, 1.91, 1.58], "O36": [8.81, 4.68, 2.22], "O37": [8.95, 0.12, 3.73], "O38": [-1.6, 1.86, 7.68], "O39": [2.69, 11.01, 11.24], "O40": [9.75, 9.31, 2.16], "O41": [7.08, 6.46, 5.16], "O42": [8.62, 1.1, 1.15], "O43": [3.93, 11.09, 7.53], "O44": [9.85, 6.05, 4.87], "O45": [2.6, 3.55, 10.88], "O46": [1.91, 8.58, 10.61], "O47": [6.22, 7.1, 2.01], "O48": [0.29, 2.51, 9.98], "O49": [0.62, 5.16, 0.01], "O50": [7.99, 9.84, 0.37], "O51": [10.23, 3.5, 0.21], "O52": [2.38, 2.31, 4.07], "O53": [5.19, 2.52, 10.67], "O54": [3.86, 8.23, 8.31], "O55": [6.14, 9.72, 6.91], "O56": [5.38, 0.42, 4.87], "O57": [0.51, 10.89, 3.69], "O58": [8.76, 8.02, 7.04], "O59": [0.46, 11.06, 9.52], "O60": [2.68, 6.05, 7.46], "O61": [5.0, 9.24, 10.86], "O62": [0.21, 11.08, 0.99], "O63": [6.3, 0.81, 8.45], "Sr64": [5.18, 9.21, 3.76], "Sr65": [6.05, 3.64, 8.62], "Sr66": [1.92, 0.25, 5.49], "Sr67": [8.41, 7.09, 3.1], "Sr68": [1.54, 6.69, 1.9], "Sr69": [2.83, 1.34, 9.32], "Sr70": [2.33, 0.44, 1.95], "Sr71": [2.2, 6.3, 9.93], "Sr72": [10.47, 1.81, 2.69], "Sr73": [7.65, 3.33, 0.41], "Sr74": [10.14, 9.52, 5.13], "Sr75": [10.64, 9.05, 8.55], "Sr76": [5.95, 6.85, 10.92], "Sr77": [9.91, 0.92, 10.69], "Sr78": [8.11, 4.1, 5.07], "Sr79": [2.45, 3.83, 6.55], "Sr80": [1.92, 7.34, 5.42], "Sr81": [4.8, 2.63, 3.85], "Sr82": [10.02, 4.0, 8.96], "Sr83": [5.58, 0.08, 0.41], "Sr84": [6.84, 9.65, 9.26], "Ti85": [10.31, 6.44, 6.81], "Ti86": [1.03, 10.15, 11.15], "Ti87": [4.43, 6.47, 7.77], "Ti88": [-0.35, 4.73, 4.76], "Ti89": [0.15, 9.56, 2.52], "Ti90": [4.87, 5.97, 2.19], "Ti91": [7.12, 8.12, 6.22], "Ti92": [3.61, 8.89, 0.33], "Ti93": [4.18, 3.4, 11.87], "Ti94": [9.34, 8.48, 0.13], "Ti95": [5.41, 0.78, 6.79], "Ti96": [8.18, 6.44, 8.71], "Ti97": [11.46, 0.96, 7.76], "Ti98": [0.76, 3.48, 11.42], "Ti99": [7.25, 0.69, 4.36], "Ti100": [10.25, 5.04, 1.25], "Ti101": [8.2, 1.19, 8.06], "Ti102": [8.43, 10.74, 2.06], "Ti103": [5.31, 6.03, 5.0], "Ti104": [1.8, 3.7, 3.04], "Nb105": [4.27, 9.33, 6.96]}}, "gap_in_hse06_ev": 5.0, "gap_in_r2scan_ev": 3.65, "levels": [{"charges": "+1/0", "above_valence_edge_in_hse06_ev": 4.27, "below_conduction_edge_in_hse06_ev": 0.73, "above_valence_edge_in_r2scan_ev": 3.41}, {"charges": "0/−1", "above_valence_edge_in_hse06_ev": 4.46, "below_conduction_edge_in_hse06_ev": 0.54, "above_valence_edge_in_r2scan_ev": 3.67}], "vertical_levels": [{"from_charge": "0", "to_charge": "+1", "above_valence_edge_in_hse06_ev": 2.87, "below_conduction_edge_in_hse06_ev": 2.14}, {"from_charge": "−1", "to_charge": "0", "above_valence_edge_in_hse06_ev": 3.38, "below_conduction_edge_in_hse06_ev": 1.62}], "u_by_charge_in_hse06_ev": {"0": 0.19}, "states_in_hse06": [{"charge": "+1", "unpaired_electrons": 0, "lowest_of_the_charges_tried_at_fermi_levels": "below 4.27 eV", "formation_energy_in_r2scan_ev": -0.9, "correction_included_in_hse06_ev": 0.18, "bonds_of_the_added_Nb": "O at 1.81, O at 1.86, O at 1.89, O at 1.92, O at 2.08 Å", "unpaired_electrons_tried_in_either_method": [0], "starts": {"HSE06": 1, "r²SCAN": 7}, "largest_force_ev_per_angstrom": 0.032, "relaxed_positions_of_atoms_that_moved_over_0.15_angstrom": {"O2": [4.72, 2.4, 6.73]}}, {"charge": "0", "unpaired_electrons": 1, "carriers": "on or beside the defect", "lowest_of_the_charges_tried_at_fermi_levels": "above 4.27 eV and below 4.46 eV", "formation_energy_in_r2scan_ev": 2.51, "bonds_of_the_added_Nb": "O at 1.86, O at 1.88, O at 1.94, O at 1.96, O at 2.14 Å", "atoms_with_most_spin": [{"atom": "Ti95", "spin": 0.38, "from_the_added_atom_angstrom": 2.8, "bonds": "O at 1.81, O at 1.88, O at 1.98, O at 2.00, O at 2.21, O at 2.52 Å"}, {"atom": "Nb105", "spin": 0.37}], "unpaired_electrons_tried_in_either_method": [1], "starts": {"HSE06": 1, "r²SCAN": 9}, "largest_force_ev_per_angstrom": 0.023, "relaxed_positions_of_atoms_that_moved_over_0.15_angstrom": {"O26": [3.23, 9.52, 5.36], "O28": [7.67, 8.84, 4.66], "O43": [3.81, 11.2, 7.6], "O54": [4.07, 8.4, 8.29], "O55": [6.34, 9.67, 6.88], "O60": [2.72, 6.22, 7.48], "Sr64": [5.25, 9.14, 3.62], "Sr78": [8.14, 4.01, 5.19], "Nb105": [4.39, 9.52, 6.83]}}, {"charge": "−1", "unpaired_electrons": 0, "carriers": "on or beside the defect", "lowest_of_the_charges_tried_at_fermi_levels": "above 4.46 eV", "formation_energy_in_r2scan_ev": 6.18, "correction_included_in_hse06_ev": 0.06, "bonds_of_the_added_Nb": "O at 1.90, O at 1.92, O at 1.95, O at 2.03, O at 2.22 Å", "other_minima": [{"uncorrected_energy_over_this_in_hse06_ev": -0.38, "unpaired_electrons": 2, "carriers": "some trapped elsewhere in the film"}], "unpaired_electrons_tried_in_either_method": [0, 2], "starts": {"HSE06": 2, "r²SCAN": 12}, "largest_force_ev_per_angstrom": 0.014, "relaxed_positions_of_atoms_that_moved_over_0.15_angstrom": {"O2": [4.32, 2.45, 7.32], "O8": [5.52, 4.8, 3.6], "O14": [4.58, 5.76, 9.33], "O16": [1.22, 1.84, 7.28], "O17": [5.1, 7.66, 5.91], "O21": [6.64, 7.08, 8.1], "O26": [3.3, 9.6, 5.21], "O28": [7.74, 8.69, 4.55], "O34": [7.41, 1.48, 6.35], "O37": [8.87, 0.11, 3.86], "O41": [7.09, 6.23, 5.17], "O43": [3.59, 11.19, 7.5], "O50": [7.95, 9.73, 0.55], "O54": [4.32, 8.5, 8.29], "O55": [6.47, 9.6, 6.7], "O56": [5.34, 0.51, 4.99], "O58": [8.89, 7.94, 6.95], "O60": [2.75, 6.35, 7.49], "O63": [6.21, 0.6, 8.53], "Sr64": [5.26, 9.09, 3.58], "Sr67": [8.35, 6.85, 3.09], "Sr69": [2.77, 1.41, 9.19], "Sr78": [8.21, 3.94, 5.33], "Sr79": [2.47, 3.96, 6.66], "Sr80": [2.03, 7.48, 5.37], "Sr84": [6.77, 9.5, 9.15], "Ti87": [4.51, 6.67, 7.78], "Ti91": [7.24, 7.99, 6.11], "Ti95": [5.24, 0.81, 6.94], "Ti99": [7.21, 0.76, 4.53], "Ti101": [8.06, 1.15, 8.16], "Nb105": [4.45, 9.61, 6.75]}}]}